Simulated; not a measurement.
{"formula": "PdSbAs", "space_group": "P2_13", "property": "band gap", "method": {"name": "HSE06, without phonons or spin–orbit coupling, but for the values that name the coupling", "program": "dft", "known_error": "In our tests HSE06 closed several narrow gaps, of up to 0.3 eV, and an optical one of 0.75 eV. A zero can also be false where the real crystal has a lower symmetry."}, "values": {"band_gap_eV": 0.0, "band_gap_with_spin_orbit_eV": 0.0}, "structure": {"cell": {"a": 6.28}, "sites": [["Pd", "4a", 0.0091, 0.0091, 0.0091], ["Sb", "4a", 0.3807, 0.3807, 0.3807], ["As", "4a", 0.6229, 0.6229, 0.6229]], "relaxed_in": "r²SCAN", "starting_structure": "a calculated one from the Materials Project"}, "ground_state": {"method": "r²SCAN", "program": "dft", "energy_above_hull_meV_per_atom": 11, "band_gap_eV": 0.0, "band_gap_with_spin_orbit_eV": 0.0, "magnetic_order": "none"}, "notes_on_the_results": {"notes": ["The valence and conduction bands overlap, by at least 0.54 eV.", "When HSE06 is made self-consistent with spin–orbit coupling, any gap is still under 0.05 eV."]}, "run_times": {"this_property": ["HSE06 single point with band energies (12 atoms, 54 k-points, bands at 4 k-points): 40 s on 16 vCPUs (AMD EPYC).", "HSE06+SOC single point with band energies (12 atoms, 54 k-points, bands at 2 k-points): 2.4 min on 32 vCPUs (AMD EPYC).", "Together these used 87 vCPU-minutes."]}}